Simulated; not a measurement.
{"formula": "ScInSe2", "space_group": "R3m", "property": "point defect", "of": {"defect": "In vacancy"}, "method": {"name": "r²SCAN+rVV10 supercell at one k-point, searched from several starting structures in PBEsol, corrected for its size, and set against HSE06's band edges", "program": "VASP 6.6.1, with our DFT code for the band edges and the permittivity, and pydefect 0.10.1 for the correction", "known_error": "This sort of defect wasn't checked systematically, but donors' levels deeper than 0.1 eV were 0.4 eV from measured ones on average, and anion vacancies' 0.6 eV; formation energies were 0.5 eV off for Schottky and Frenkel pairs, nearly all in halides, and a like calculation of neutral oxygen vacancies was 0.8 eV off; those tests had no host whose gap r²SCAN closes."}, "caution": "Some of these results are doubtful; see the notes after them.", "values": {"host_band_gap_eV": 0.4, "stable_charges": [0, -1], "transition_levels": [{"charges": "0/-1", "above_valence_band_eV": 0.0, "below_conduction_band_eV": 0.39, "kind": "shallow acceptor"}], "formation_energy_with_fermi_level_at_valence_band_top_eV": {"0": 0.0, "-1": 0.0}, "formation_energy_with_fermi_level_in_mid_gap_eV": -0.2, "growth_for_these_energies": {"favours_the_defect": "most", "chemical_potentials_from_elements_at_0_K_eV": {"In": 0.0}, "in_equilibrium_with": ["the phases into which the crystal would decompose, in its place", "elemental In"]}}, "structure": {"cell": {"a": 3.869, "c": 23.192}, "sites": [["Sc", "3a", 0, 0, 0], ["In", "3a", 0, 0, 0.168], ["Se", "3a", 0, 0, 0.3999], ["Se", "3a", 0, 0, 0.6007]], "relaxed_in": "r²SCAN+rVV10", "starting_structure": "a calculated one from the Alexandria database"}, "ground_state": {"method": "r²SCAN+rVV10", "program": "our DFT code", "energy_above_hull_meV_per_atom": 46, "magnetic_order": "none"}, "notes_on_the_results": {"notes": ["Charges from +1 to −1 were calculated, in a supercell of 48 atoms whose images lie 11.2 Å apart. There, at one mean-value k-point, away from Γ, VASP relaxed six defect structures with PBEsol, and then, with r²SCAN+rVV10, the best at each charge that the defect held. A relaxation stops, often at its first step in the second functional, once it is predicted to gain under 4 meV more in the first or 8 meV in the second, and that gain is counted. One that runs out of steps may have up to 50 meV left. The size correction (after Kumagai and Oba) uses a static permittivity of 31 to 83 by axis. That permittivity may not be converged.", "Aligned by the mean electrostatic potential, HSE06's valence-band top lies 0.08 eV below r²SCAN+rVV10's, and its conduction-band bottom 0.24 eV above r²SCAN+rVV10's, whose gap is 0.08 eV with the supercell's settings. Unless it is said below, a deep level stays put while those edges move, so its depth changes by that edge's shift.", "The level (0/−1) is shallow: no deeper state of its hole was found by a search that began in PBEsol, and a hydrogen-like model with a calculated band mass of 0.23 free-electron masses binds it by under 0.01 eV.", "At a charge of −1, its 6 nearest Se (at first 3.21 to 3.24 Å away) move by under 0.05 Å on average, its 6 nearest In (at first 3.87 Å away) move about 0.05 Å inwards, and its nearest Sc (at first 3.90 Å away) moves about 0.1 Å inwards.", "These energies put the crystal 46 meV per atom above its competing phases of other formulas, so it is taken as level with them, which narrows the chemical potentials' range or fixes them.", "With so narrow a gap in r²SCAN the bands are far from parabolic, so the band mass is rough, and so is a shallow level's depth.", "The remaining notes are on the crystal's structure and ground state.", "Another structure of this formula, one built by analogy with a form of TlScSe₂, in space group R-3m, lies 10 meV per atom below the crystal.", "In r²SCAN+rVV10, a gap as narrow as this crystal's is often half the real one, or less."]}, "run_times": {"this_property": ["Our DFT code, r²SCAN single point, 3 runs (4 atoms): from 7 s (100 k-points) to 36 s (2,646 k-points) on 4 vCPUs (AMD EPYC), summing to 52 s.", "Our DFT code, r²SCAN single point with band energies, 3 runs (4 atoms, 256 k-points): from 11 s (bands at 19 k-points) to 20 s (bands at 151 k-points) on 4 vCPUs (AMD EPYC), summing to 43 s.", "Our DFT code, HSE06 single point with band energies (4 atoms, 196 k-points, bands at 2 k-points): 53 s on 16 vCPUs (AMD EPYC).", "Our DFT code, r²SCAN single point with band energies (4 atoms, 256 k-points, bands at 4 k-points): 7 s on 4 vCPUs (AMD EPYC).", "Our DFT code, r²SCAN DFPT Γ-point phonons, permittivity and Born charges with their ground state (4 atoms, 256 k-points, 500-point k-mesh for the density and further k-points of its own for the field's response): 35 s on 16 vCPUs (AMD EPYC).", "Our DFT code, r²SCAN DFPT Γ-point phonons with their ground state (4 atoms, 1,323 k-points): 27 s on 16 vCPUs (AMD EPYC).", "pydefect, finite-size charge corrections, 5 runs: 2 to 3 s each on 4 vCPUs, summing to 12 s.", "Its runs, timed or not, include those on the perfect crystal, and any on an element, but not those behind its hull of competing phases."]}}